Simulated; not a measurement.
{"formula": "LaMoO4F", "space_group": "C2/m", "property": "relaxed structure and formation energy", "method": {"name": "r²SCAN", "program": "dft", "known_error": "On oxides and halides in our tests, it missed measured formation enthalpies by 0.07 eV per atom and volumes by 1% on average. Its competing phases and elements may have used any of our builds. Put on one zero, their energies agreed within 0.13 meV per atom in nine of ten, but about one magnetic run in fifty ended in another state."}, "notes": ["The hull is built from a list of measured and predicted phases of these elements, in the same method. Most of those were relaxed by a learned potential and then loosely by DFT, which in a few left the potential's cell as it was.", "In our tests the cohesive energies of 22 transition metals missed by 0.4 eV per atom on average, and a compound carries its elements' errors in proportion.", "A label such as O1 counts that element's sites, in the structure's order.", "The formation energy is relative to double hcp La, bcc Mo, O₂ molecules and F₂ molecules.", "In a wide-gap oxide of Ti, V, Nb, Ta, Mo or W, the gap in r²SCAN is typically 0 to 15% below the measured edge of absorption, by our tests."], "caution": "Some of these results are doubtful; see the notes after them.", "values": {"formation_energy_eV_per_atom": -3.045, "energy_above_hull_meV_per_atom": 29, "cohesive_energy_eV_per_atom": 6.16, "band_gap_eV": 4.24, "gap_is_direct": false, "least_direct_gap_eV": 4.32, "density_g_per_cm3": 4.05, "volume_Å3_per_atom": 18.61, "magnetic_order": "none", "dimensions_of_bonding": 3, "is_polar": false, "nearest_neighbours_Å": {"Mo–O": 1.74, "La–F": 2.34}, "neighbours": {"La": "2 F at 2.34 and 2.36 Å and 6 O (3 at 2.47, 1 at 2.49 and 2 at 2.73 Å) [distorted LaF₂O₆ triangular dodecahedron]", "Mo": "4 O (1 at 1.74, 1 at 1.75 and 2 at 1.79 Å) [MoO₄ tetrahedron, angles 102 to 112°]", "F": "2 La at 2.34 and 2.36 Å (113° apart)", "O1": "1 Mo at 1.74 Å and 1 La at 2.47 Å", "O2": "1 Mo at 1.75 Å and 1 La at 2.49 Å", "O3": "1 Mo at 1.79 Å and 2 La at 2.47 and 2.73 Å"}, "shortest_distances_of_other_pairs_Å": {"La–Mo": 3.48, "La–La": 3.92}, "lowest_mixture_of_other_formulas": [{"formula": "La2Mo3O12", "space_group": "C2/c", "share_of_atoms": 0.809, "formation_energy_eV_per_atom": -2.736, "structure_is_from": "the Materials Project"}, {"formula": "LaF3", "space_group": "P-3c1", "share_of_atoms": 0.191, "formation_energy_eV_per_atom": -4.508, "structure_is_from": "the Materials Project"}], "energy_above_that_mixture_meV_per_atom": 29}, "structure": {"cell": {"a": 9.981, "b": 7.666, "c": 7.152, "beta": 107.79}, "sites": [["La", "4i", 0.2054, 0, 0.11], ["Mo", "4i", 0.3502, 0, 0.7251], ["F", "4i", 0.0127, 0, 0.8248], ["O", "4i", 0.268, 0, 0.4719], ["O", "4i", 0.467, 0, 0.2238], ["O", "8j", 0.2036, 0.3195, 0.1574]], "relaxed_in": "r²SCAN", "before_relaxation": {"source": "a guess, made by putting other elements into a known structure and scaling its cell", "space_group": "C2/m", "cell": {"a": 10.294, "b": 7.461, "c": 6.85, "beta": 104.48}, "sites": [["La", "4i", 0.2247, 0, 0.1249], ["Mo", "4i", 0.3618, 0, 0.7357], ["F", "4i", 0.019, 0, 0.763], ["O", "4i", 0.2865, 0, 0.4961], ["O", "4i", 0.4763, 0, 0.2351], ["O", "8j", 0.1855, 0.3244, 0.1447]]}}, "notes_on_the_results": {"notes": ["DFT reaches this structure both by itself and after a learned potential has taken the relaxation's first steps. No distortion of lower symmetry was looked for, except any that an order of spins or orbitals brings, so the crystal may be unstable against one.", "The crystal's relaxation moved far from the starting structure.", "Through its 2 F and 6 O, La shares edges with 3 La and 1 Mo, and corners with 4 Mo. Through its 4 O, Mo shares an edge with 1 La, and corners with 4 La.", "Another structure of this formula, one built by analogy with a form of SmMoO₄F, in space group P2_1/c, lies 19 meV per atom below the crystal. That structure has a formation energy of −3.064 eV per atom and 16.0 Å³ per atom, and is listed with 28 atoms in its primitive cell. On its own mesh of k-points, that structure's gap is 4.4 eV in r²SCAN.", "No moments survive from a start with parallel spins.", "The band gap is indirect, from Γ to the zone-boundary point k = (0, 0, 0.5). The least direct gap lies at the zone-boundary point k = (0, 0, 0.5). Here k is in the reciprocal axes of the conventional cell."]}, "run_times": {"relaxation_and_ground_state": ["The learned potential PET-MAD, first guess at the structure, which DFT may not use (14 atoms): 10 s on 4 vCPUs (Intel Xeon).", "r²SCAN single point, 3 runs (14 atoms): from 15 s (45 k-points, spin-polarised) to 22 s (144 k-points) on 4 vCPUs (Intel Xeon), summing to 53 s.", "r²SCAN relaxation (14 atoms, 45 k-points, 5 steps): 6 s on 16 vCPUs (AMD EPYC).", "r²SCAN relaxation (14 atoms, 24 k-points, 7 steps): 20 s on 4 vCPUs (Intel Xeon).", "r²SCAN single point with band energies (14 atoms, 45 k-points, bands at 106 k-points): 9 s on 16 vCPUs (AMD EPYC).", "r²SCAN single point with band energies (14 atoms, 45 k-points, bands at 37 k-points): 20 s on 4 vCPUs (Intel Xeon).", "Together these used 11 vCPU-minutes."]}}